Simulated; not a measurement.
{"formula": "Hf3Zn3N", "space_group": "Fd-3m", "property": "dilute substitutional solute", "of": {"solute": "Se"}, "method": {"name": "r²SCAN supercell, relaxed in a fixed cell and corrected for its strain", "program": "dft", "known_error": "In pure non-magnetic metals, plain r²SCAN missed 22 measured heats of solution by 0.13 eV on average and up to 0.5, 32 changes of volume by 0.6 Å³ and up to 3.8, with transition metals' the worst, and 18 bindings with a vacancy by 0.07 eV and up to 0.2, and all three heats at saturation were 0.3 to 0.7 eV too high; no compound was checked."}, "notes": ["One atom of Se took the place of one of Zn or N or Hf in a supercell of 56 atoms that repeats every 8.4 Å, and the atoms were relaxed in the fixed cell. Each of four unlike sites was calculated.", "An element's sites are numbered in the order in which the structure lists them.", "The values leave out spin–orbit coupling."], "structure": {"origin_choice": 2, "cell": {"a": 11.941}, "sites": [["Hf", "48f", 0.4385, 0.125, 0.125], ["Zn", "16c", 0, 0, 0], ["Zn", "32e", 0.2065, 0.2065, 0.2065], ["N", "16d", 0.5, 0.5, 0.5]], "relaxed_in": "r²SCAN", "starting_structure": "a calculated one from the Materials Project"}, "values": {"replaces": "Zn", "site": ["Zn", "32e", 0.2065, 0.2065, 0.2065], "heat_of_solution_from_its_element_eV": -0.26, "chemical_potential_of_the_replaced_atom_for_that_heat_from_its_element_eV": -0.34, "heat_of_solution_at_saturation_eV": 1.94, "change_of_volume_Å3_per_solute_atom": 6.1}, "ground_state": {"method": "r²SCAN", "program": "dft", "energy_above_hull_meV_per_atom": 0, "magnetic_order": "none"}, "notes_on_the_results": {"notes": ["Its heat of solution on Zn2 is −0.26 eV, counted from trigonal Se (space group P3_121), so dissolving it gives off heat. That is for the growth of the host that favours the solute most, with a chemical potential, counted from the element at 0 K, of −0.34 eV for Zn, in equilibrium with solid Hf₃ZnN from the Materials Project. The heat would be −0.14 eV on N, 0.35 eV on Zn1 and 1.39 eV on Hf, in the growth that favours each. So those differences needn't be site preferences. The Se prefers the site of Zn2 to that of N by 0.08 eV where the host is grown poorest in Zn, the site of Zn2 to that of N by 0.12 eV where it is poorest in N, and the site of Zn2 to that of N by 0.73 eV where it is poorest in Hf. At saturation the heat on Zn2 is 1.94 eV, with chemical potentials, counted from the elements at 0 K, of −2.00 eV for Se and −0.14 eV for Zn, in equilibrium with solid HfN from OQMD, solid HfSe₂ from the Materials Project and solid HfSe (structure by analogy). That heat depends on how stable solid HfN and solid HfSe really are, for which only a predicted structure was used. The higher the heat at saturation, the less dissolves.", "With the Se on Zn2, relaxing moves the nearest atoms: 6 Zn by 0.09 Å outwards on average; 3 Hf by 0.07 Å outwards on average. The Se ends 0.34 Å off the site, and as nearest neighbours has 6 Hf at 2.67 to 3.09 Å and 6 Zn at 2.79 to 3.13 Å. By the cell's stress and the host's bulk modulus, each atom of Se would swell the crystal by 6.1 Å³, or 40% of a mean atom's volume. For the fixed cell's strain, 0.01 eV has been taken off its energy there. This state has no moments, and no run started with one on the solute.", "On N the Se would change the volume by +21.7 Å³, and has 6 Hf at 2.47 Å. On Zn1 it would change the volume by +6.5 Å³, and has 6 Zn at 2.71 Å and 6 Hf at 3.11 Å. On Hf it would change the volume by +7.8 Å³, ends 0.87 Å off the site, and has 2 Zn at 2.39 to 2.62 Å, 2 N at 2.70 Å and 2 Hf at 2.77 Å.", "No site between the atoms was calculated. Each cell was relaxed again after the Se had been pushed 0.3 Å off its place, so that no symmetry could hold it. That gained no more than 0.02 eV. A lower form may still have been missed. Zero-point motion and the entropy of vibrations are left out."]}, "run_times": {"this_property": ["Choice of a supercell: 2 s on 16 vCPUs (AMD EPYC).", "r²SCAN single point, 7 runs: from 18 s (28 atoms, 400 k-points) to 5.3 min (56 atoms, 200 k-points) on 16 vCPUs (AMD EPYC), summing to 16 min.", "r²SCAN relaxation in a fixed cell, 12 runs (56 atoms, 25 k-points): from 34 s (4 steps) to 2.3 min (10 steps) on 16 vCPUs, summing to 16 min.", "Together these used 8.5 vCPU-hours.", "Its runs, timed or not, include those on the perfect crystal, but not any shared ones behind its elements' energies and its competing phases."]}}